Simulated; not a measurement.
{"formula": "Ba4CoTa10O30", "space_group": "Imm2", "property": "band gap", "method": {"name": "HSE06, without phonons or spin–orbit coupling, but for the values that name the coupling", "program": "dft", "known_error": "In our tests on 44 magnetic insulators of 3d metals, HSE06 missed the measured gap, mostly an edge of absorption, by 0.7 eV on average, and was usually too wide."}, "notes": ["Whether the gap is direct is left open, since the calculated cell is nearly 2 copies of a smaller one, whose bands it folds together.", "Excitations within a partly filled d shell can absorb light far below this gap.", "That is with the moments along c, and is only an estimate, since a magnet's band edges may be other states in the two methods.", "The remaining notes are on the crystal's structure and ground state.", "r²SCAN+U can choose the wrong magnetic order, or give one to a crystal that really has none."], "caution": "The crystal's structure or ground state is in some doubt; see the notes after the results.", "values": {"band_gap_eV": 3.9, "gap_type": null, "least_direct_gap_eV": null, "band_gap_with_spin_orbit_eV": 3.88, "sizes_of_the_largest_moments_within_atomic_spheres_μB": {"Co": 2.65}}, "structure": {"cell": {"a": 7.794, "b": 10.21, "c": 15.19}, "sites": [["Ba", "2a", 0, 0, 0], ["Ba", "2a", 0, 0, 0.4096], ["Ba", "2b", 0, 0.5, 0.49], ["Ba", "2b", 0, 0.5, 0.8959], ["Co", "2a", 0, 0, 0.6787], ["Ta", "4c", 0.2508, 0, 0.2005], ["Ta", "8e", 0.2489, 0.314, 0.072], ["Ta", "8e", 0.2496, 0.1838, 0.824], ["O", "2a", 0, 0, 0.1825], ["O", "2b", 0, 0.5, 0.7197], ["O", "4c", 0.2351, 0, 0.8721], ["O", "4c", 0.2848, 0, 0.5343], ["O", "4d", 0, 0.1392, 0.5711], ["O", "4d", 0, 0.1983, 0.8473], ["O", "4d", 0, 0.2957, 0.0789], ["O", "4d", 0, 0.3352, 0.3296], ["O", "8e", 0.213, 0.1343, 0.7035], ["O", "8e", 0.2316, 0.2469, 0.4541], ["O", "8e", 0.2212, 0.3691, 0.6077], ["O", "8e", 0.2299, 0.1302, 0.2965]], "relaxed_in": "r²SCAN+U (U = 2.3 eV on Co)", "starting_structure": "a calculated one from the Materials Project"}, "ground_state": {"method": "r²SCAN+U", "program": "dft", "energy_above_hull_meV_per_atom": 12, "band_gap_eV": 2.93, "band_gap_with_spin_orbit_eV": 2.91, "magnetic_order": "ferromagnetic", "kind_of_order_is_decided_in_this_method": false}, "notes_on_the_results": {"notes": ["The gap with spin–orbit coupling is HSE06's, less the 0.02 eV that the coupling takes from the gap in r²SCAN+U on this structure.", "The remaining notes are on the crystal's structure and ground state.", "The magnetic order is undecided, since the lowest states are too close to rank with confidence. The spins lie 7.8 Å or more apart and hardly couple, so they would be paramagnetic at all but the lowest temperatures.", "The gap depends on the order: in r²SCAN+U and on the same k-points, another state, with opposed spins and no net moment, has a gap that is 0.07 eV wider."]}, "run_times": {"this_property": ["HSE06 single point with band energies (45 atoms, 16 k-points, bands at 4 k-points, spin-polarised): 1.9 min on 32 vCPUs (AMD EPYC)."]}}